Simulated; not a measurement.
{"formula": "C10H4O9Sr2", "space_group": "C2/c", "property": "relaxed structure and formation energy", "method": {"name": "r²SCAN+rVV10", "program": "dft", "known_error": "On molecular and organic crystals with hydrogen in our tests, none with a Hubbard U, it put 14 formation energies 0.1 eV per atom below their measured enthalpies, and made volumes 5% too small, on average. Its competing phases and elements may have used any of our builds. Put on one zero, their energies agreed within 0.13 meV per atom in nine of ten, but about one magnetic run in fifty ended in another state."}, "notes": ["The hull is built from a list of measured and predicted phases of these elements, in the same method. Most of those were relaxed by a learned potential and then loosely by DFT, which in a few left the potential's cell as it was.", "An organic compound can lie far above the hull and still keep, since its bonds change only over high barriers.", "The groups are judged by their atoms' distances, and leave out bonds to metals.", "A label such as Sr1 counts that element's sites, in the structure's order.", "Our list of phases has no other structure of this formula, so none was compared.", "The gap in r²SCAN+rVV10 is typically 20 to 30% too narrow, by our tests."], "values": {"formation_energy_eV_per_atom": -1.207, "energy_above_hull_meV_per_atom": 137, "cohesive_energy_eV_per_atom": 5.85, "band_gap_eV": 3.27, "gap_is_direct": false, "least_direct_gap_eV": 3.28, "density_g_per_cm3": 2.8, "volume_Å3_per_atom": 10.53, "magnetic_order": "none", "covalent_groups_of_non_metals_per_formula_unit": {"H2O": 1, "C10H2O8": 1}, "dimensions_of_bonding": 3, "is_polar": false, "nearest_neighbours_Å": {"H–O": 0.98, "H–C": 1.08, "C–O": 1.26, "C–C": 1.39, "Sr–O": 2.5}, "neighbours": {"Sr1": "9 O at 2.52 to 2.93 Å", "Sr2": "8 O at 2.50 to 2.66 Å", "H1": "1 O at 0.98 Å, facing 1 O at 1.94 Å (O–H···O 161°)", "H2": "1 C at 1.08 Å", "C1 and C2": "3 C at 1.39 to 1.50 Å", "C3 and C5": "2 O at 1.26 to 1.27 Å (122 to 126° apart) and 1 C at 1.49 to 1.50 Å", "C4": "1 H at 1.08 Å and 2 C at 1.39 Å (C–C–C 122°)", "O1": "2 H at 0.98 Å (102° apart) and 1 Sr at 2.67 Å", "O2, O3 and O4": "1 C at 1.26 to 1.27 Å and 2 Sr at 2.50 to 2.70 Å", "O5": "1 C at 1.26 Å and 2 Sr at 2.66 and 2.93 Å"}, "shortest_distances_of_other_pairs_Å": {"Sr–C": 2.93, "Sr–Sr": 3.92}, "lowest_mixture_of_other_formulas": [{"formula": "SrCO3", "space_group": "Pnma", "share_of_atoms": 0.4, "formation_energy_eV_per_atom": -2.512, "structure_is_from": "the Materials Project"}, {"formula": "C", "share_of_atoms": 0.3}, {"formula": "H2O", "space_group": "R-3", "share_of_atoms": 0.24, "formation_energy_eV_per_atom": -1.067, "structure_is_from": "the Materials Project"}, {"formula": "CO2", "space_group": "Pa-3", "share_of_atoms": 0.06, "formation_energy_eV_per_atom": -1.384, "structure_is_from": "the Materials Project"}], "energy_above_that_mixture_meV_per_atom": 137}, "structure": {"cell": {"a": 8.129, "b": 17.198, "c": 7.614, "beta": 98.36}, "sites": [["Sr", "4e", 0, 0.1682, 0.25], ["Sr", "4e", 0, 0.7785, 0.25], ["H", "8f", 0.0597, 0.0229, 0.8366], ["H", "8f", 0.2245, 0.0254, 0.584], ["C", "8f", 0.0532, 0.423, 0.4778], ["C", "8f", 0.1046, 0.4378, 0.977], ["C", "8f", 0.1151, 0.3427, 0.4444], ["C", "8f", 0.1551, 0.486, 0.4558], ["C", "8f", 0.2288, 0.3778, 0.9438], ["O", "4e", 0, 0.0128, 0.25], ["O", "8f", 0.0106, 0.2878, 0.4414], ["O", "8f", 0.1288, 0.1183, 0.9625], ["O", "8f", 0.1998, 0.3318, 0.8142], ["O", "8f", 0.236, 0.1645, 0.5795]], "relaxed_in": "r²SCAN+rVV10", "before_relaxation": {"source": "a measured one from the Crystallography Open Database", "space_group": "C2/c", "cell": {"a": 8.169, "b": 17.248, "c": 7.769, "beta": 97.52}, "sites": [["Sr", "4e", 0, 0.1713, 0.25], ["Sr", "4e", 0, 0.7781, 0.25], ["H", "8f", 0.061, 0.009, 0.822], ["H", "8f", 0.2412, 0.0225, 0.5766], ["C", "8f", 0.0528, 0.4234, 0.4766], ["C", "8f", 0.1038, 0.4374, 0.9767], ["C", "8f", 0.1158, 0.3431, 0.4434], ["C", "8f", 0.1542, 0.4864, 0.4543], ["C", "8f", 0.228, 0.3769, 0.944], ["O", "4e", 0, 0.0158, 0.25], ["O", "8f", 0.0143, 0.2879, 0.444], ["O", "8f", 0.1334, 0.1216, 0.9626], ["O", "8f", 0.2001, 0.3326, 0.814], ["O", "8f", 0.2363, 0.1632, 0.5831]]}}, "measured": ["Measured at 295 K: a = 8.169 Å, b = 17.248 Å, c = 7.769 Å and β = 97.52° (Trifa et al., Acta Crystallographica C, 2017; COD 2020818). The relaxed volume is 3.0% smaller. In the measured cell, the relaxed fractional coordinates put every atom but H within 0.07 Å of its measured place, and every H within 0.27 Å. A measured place of H is often rough, above all where it was found with X-rays, which hardly see H and put it too near the atom that it is bonded to."], "notes_on_the_results": {"notes": ["DFT reaches this structure both by itself and after a learned potential has taken the relaxation's first steps. No distortion of lower symmetry was looked for, except any that an order of spins or orbitals brings, so the crystal may be unstable against one.", "Through its 9 O, Sr1 shares faces with 2 Sr, and corners with 2 Sr. Through its 8 O, Sr2 shares faces with 2 Sr, and corners with 2 Sr. That count leaves out C.", "The formation energy is relative to fcc Sr (ferromagnetic in r²SCAN+rVV10, unlike the real metal; the moments lower that metal by about 8 meV per Sr atom), H₂ molecules, graphite and O₂ molecules.", "No moments survive from a start with parallel spins.", "The band gap is indirect, from a point near k = (0.3, 1, −0.04) to the zone-boundary point k = (0, 1, 0). At their nearest, the two edges' k-points lie 0.23 Å⁻¹ apart. The least direct gap lies at the zone-boundary point k = (0, 1, 0). Here k is in the reciprocal axes of the conventional cell."]}, "run_times": {"relaxation_and_ground_state": ["The learned potential PET-MAD, first guess at the structure, which DFT may not use (50 atoms): 26 s on 4 vCPUs (AMD EPYC).", "r²SCAN+rVV10 single point, 3 runs (50 atoms): from 18 s to 26 s (both of those: 3×3×3 k-mesh, spin-polarised) on 16 vCPUs (AMD EPYC), summing to 62 s.", "r²SCAN+rVV10 relaxation, 2 runs (50 atoms, 9 steps): 23 s (16 k-points) and 28 s (3×3×3 k-mesh) on 16 vCPUs (AMD EPYC).", "r²SCAN+rVV10 single point with band energies, 3 runs (50 atoms, 3×3×3 k-mesh): from 14 s (bands at 15 k-points) to 31 s (bands at 66 k-points) on 16 vCPUs (AMD EPYC), summing to 62 s.", "Together these used 48 vCPU-minutes."]}}